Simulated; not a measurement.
{"capacitor": "A film of tetragonal (P4mm) PbZr₀.₅Ti₀.₅O₃ (001), 17 cation planes thick, ending in (Zr,Ti)O₂, at the polar bulk's lattice, between V(001) electrodes", "model": "It's a periodic stack at 0 K, which starts as one domain with abrupt, coherent interfaces, though the search may move their outermost anions. One slab of the electrode joins the film's top to the next image's bottom, which shorts the capacitor. The cell's area is 31.8 Å², each plane has 2 of the film's cations, and the electrodes are strained onto it. The alloy is one ordered arrangement, with the same composition in every layer, so its gap can differ from a random alloy's. All but three planes at each face of the film move sideways as one, so in its middle the octahedra can't tilt, nor the film polarise in its plane. Each electrode is centred on the fourfold axis of a simple perovskite's cell, and the stack is held to whatever symmetry it has.", "method": "Plane-wave PAW DFT in VASP 6.6.1 at 520 eV, with 6 irreducible k-points, Gaussian smearing of 0.15 eV and no spin. For each face the learned potential PET-MAD proposed structures, from the registries that keep a simple perovskite's fourfold axis, at one orientation of the electrode. The whole stack's atoms and its third cell vector were then relaxed in r²SCAN+rVV10, with PET-MAD proposing the steps. Every other method is a single point on that structure. A barrier is the distance from the Fermi level to the film's band edge, extrapolated to its outermost cations along the straight line of the electrostatic potential at its middle's atoms, whose slope is the field. In a polar (001) fluorite that line is fitted with a tail from each face, which falls to 31% a plane, so its field is the one that the middle would have without the faces' distortions. r²SCAN+rVV10's edges are those of a crystal that repeats the film's middle, on a Γ-centred mesh and without spin–orbit coupling. Each other method's edges are those, moved by its difference from r²SCAN+rVV10 in the bulk. r²SCAN+rVV10, PBEsol, LDA and RPBE, whose gaps are too small, are each self-consistent in the whole stack. The values with HSE06's edges keep r²SCAN+rVV10's potential and Fermi level in the stack. HSE06's shift of the bulk's edges is calculated with the PAW file Pb_d, and everything else with Pb_d_GW. The polarisation is the Berry phase of the crystal that repeats the middle, and the displacement field adds the electrons' response to the film's field, by PBEsol's optical permittivity. A layer's offset is null where it lacks a fifth or more of the bulk's anions. A contact is a pair within 1.2 times the sum of its covalent radii, and isn't a bond where anions lie between two metals.", "known_errors": "These ideal interfaces miss our marks against measured ones, which are rough, oxidised and full of defects. Our 52 barriers with HSE06's edges are a mean of 0.6 eV (28%) off, counting three that we couldn't calculate as wholly wrong, and their changes between electrodes 0.47 eV (94%), with 71% of signs right. In GaN the Fermi level always came out too near the valence band, by up to 1.2 eV. In our own tests, HSE06 in the whole stack differed from its edges alone by a mean of 0.15 eV, and by up to 0.7 (25%). An electrode twice as thick moved two stacks' barriers by up to 0.07 eV (3%), and Quantum ESPRESSO matched VASP's PBEsol barriers to a mean of 0.01 eV (under 1%). The barriers' changes on switching also miss our mark. Eight are a mean of 0.7 eV (130%) from measured ones, which is worse than guessing no change. SrRuO₃'s screening length on BaTiO₃ is 2.1 and 3.4 times two measured ones. An electrode twice as thick moved two stacks' changes by 0.05 eV (14 and 10%). Faces of nearly the same energy can have very different barriers, and the search can miss a lower one. Between HfO₂, Hf₀.₅Zr₀.₅O₂ and ZrO₂ on one electrode, beyond the usual shift between those films, 30% of the barriers differed by over 0.25 eV (14% of their mean), and the worst by 2.5 eV, which can reverse the change on switching. So such a difference may come from the face that was found, and not from the film or electrode.", "numerical_checks": "The relaxation took 20 DFT points, and left a largest force of 0.012 eV/Å. A single point with spin ended with moments of up to 1.45 µB, on V, and an energy 0.357 eV a cell lower. A finer k-mesh moves PBEsol's barriers by up to 0.072 eV (3.0% of its gap), and the voltage across the film from -0.231 to -0.237 V (by 3%). Spin moves r²SCAN+rVV10's barriers by up to 0.017 eV (0.6% of its gap), and the voltage across the film from -0.251 to -0.268 V (by 7%).", "doubts": ["The electrode is strained by up to 5.3%.", "Some of these results are doubtful; see the notes after them."], "the_film's_bulk": {"lattice": "stress-free", "atoms_in_its_cell": 10, "that_cell's_r²SCAN+rVV10_edges_A": [5.64, 5.64, 4.257], "angles_deg": [90.0, 90.0, 90.0], "gaps_eV": {"r²SCAN+rVV10": 2.8, "PBEsol": 2.39, "LDA": 2.34, "RPBE": 2.49, "TASK": 3.41, "HSE06": 3.51}, "the_polar_phase's_r²SCAN+rVV10_polarisation_across_the_film_uC_per_cm2": 84.5, "its_PBEsol_optical_permittivity": 6.25}, "the_electrodes": {"crystal": "bcc V", "face": "V(001)", "r²SCAN+rVV10_bulk_a_b_c_A": [2.979, 2.979, 2.979], "principal_strains_to_fit_the_film_percent": [-5.3, -5.3], "atomic_planes": 6, "atoms_in_its_first_plane": {"V": 4}}, "on_switching": {"about": "The downward state is the upward one inverted. Each electrode starts from one registry in both polarities, but this stack has no rotation axis to hold it, so its faces can slide and distort as they relax. The effective screening length is ε₀ times the barrier's change over the displacement field's, and is negative where that bonding outweighs the imperfect screening.", "either_electrode": {"electron_barrier_with_the_polarisation_pointing_away_less_towards_it_eV": {"the_methods_agree_in_sign": "yes", "r²SCAN+rVV10_with_spin": 0.27}}}, "polarised_upwards": {"outcome": "It stays polar, with 98% of the bulk's polarisation across its middle.", "between_the_outermost_cation_planes_A": 33.92, "barriers_at_the_bottom_and_top_eV": {"HSE06's edges on r²SCAN+rVV10's line-up": {"for_electrons": [0.39], "for_holes": [3.11, 3.36]}, "r²SCAN+rVV10": {"for_electrons": [0.09, -0.16], "for_holes": [2.71, 2.96]}, "PBEsol": {"for_electrons": [0.05, -0.18], "for_holes": [2.33, 2.56]}, "LDA": {"for_electrons": [0.05, -0.18], "for_holes": [2.28, 2.51]}, "RPBE": {"for_electrons": [0.07, -0.17], "for_holes": [2.41, 2.65]}, "PBEsol_on_a_finer_k-mesh": {"for_electrons": [0.13, -0.11], "for_holes": [2.26, 2.5]}, "r²SCAN+rVV10_with_spin": {"for_electrons": [0.11, -0.16], "for_holes": [2.69, 2.96]}}, "r²SCAN+rVV10_in_the_middle": {"upward_polarisation_of_its_structure_at_no_field_uC_per_cm2": 83.0, "upward_displacement_field_uC_per_cm2": 82.6, "strain_across_the_film_percent": 0.0}, "r²SCAN+rVV10_cation_planes_from_the_bottom": {"height_A": [0.0, 2.35, 4.27, 6.62, 8.54, 10.89, 12.8, 15.14, 17.05, 19.4, 21.3, 23.64, 25.55, 27.89, 29.78, 32.14, 33.92], "cations'_offset_above_their_layer's_anions_A": [0.43, 0.47, 0.36, 0.49, 0.36, 0.48, 0.36, 0.48, 0.35, 0.47, 0.35, 0.47, 0.34, 0.46, 0.32, 0.47, 0.16], "that_offset_in_the_bulk_A": [0.36, 0.48, 0.36, 0.48, 0.36, 0.48, 0.36, 0.48, 0.36, 0.48, 0.36, 0.48, 0.36, 0.48, 0.36, 0.48, 0.36], "states_at_the_Fermi_level_per_eV_and_cation": [0.19, 0.0042, 0.024, 0.00089, 0.026, 0.0014, 0.048, 0.0021, 0.072, 0.0034, 0.12, 0.0063, 0.21, 0.013, 0.38, 0.017, 0.34], "cations'_mean_Bader_charge_e": [2.31, 1.4, 2.45, 1.4, 2.46, 1.4, 2.45, 1.4, 2.45, 1.4, 2.45, 1.4, 2.45, 1.4, 2.44, 1.39, 1.85]}, "r²SCAN+rVV10_interfaces": {"bottom": {"outermost_cations_to_the_electrode's_first_plane_A": 2.35, "that_plane's_buckling_A": 0.01, "outermost_non-metals'_heights_beyond_those_cations_A": {"O": [0.42, 0.43, 0.43, 0.43]}, "contacts_from_the_film_to_the_electrode": [{"pair": "O–V", "per_nm2": 12.6, "shortest_and_mean_A": [1.91, 1.92]}, {"pair": "Ti–V", "per_nm2": 12.6, "shortest_and_mean_A": [3.05, 3.06]}, {"pair": "Zr–V", "per_nm2": 15.7, "shortest_and_mean_A": [3.1, 3.23]}], "Bader_charge_of_the_electrode's_nearer_half_e_per_nm2": 4.19, "outermost_non-metals'_mean_Bader_charges_e": {"O": -1.29}, "search": "Of 8 structures relaxed on PET-MAD, no other was distinct and low enough to try in DFT."}, "top": {"outermost_cations_to_the_electrode's_first_plane_A": 1.9, "that_plane's_buckling_A": 0.01, "outermost_non-metals'_heights_beyond_those_cations_A": {"O": [-0.16, -0.16, -0.16, -0.15]}, "contacts_from_the_film_to_the_electrode": [{"pair": "O–V", "per_nm2": 12.6, "shortest_and_mean_A": [2.06, 2.06]}, {"pair": "Ti–V", "per_nm2": 15.7, "shortest_and_mean_A": [2.72, 2.85]}, {"pair": "Zr–V", "per_nm2": 15.7, "shortest_and_mean_A": [2.79, 2.89]}], "Bader_charge_of_the_electrode's_nearer_half_e_per_nm2": 2.19, "outermost_non-metals'_mean_Bader_charges_e": {"O": -1.32}, "search": "Of 8 structures relaxed on PET-MAD, no other was distinct and low enough to try in DFT."}}, "r²SCAN+rVV10_structure": {"formula": "Ti9O52Zr9Pb16V24", "cell_A": [[5.64, 0.0, 0.0], [0.0, 5.64, 0.0], [1.41, 1.41, 45.99]], "only_these_atoms_are_printed": "those from 0.7 Å inside the outermost cations' planes to 3.7 Å outside", "atoms_x_y_z_A": "V 4.28 4.20 -2.35; V 4.28 1.46 -2.35; V 1.38 1.46 -2.35; V 1.38 4.20 -2.34; O 1.38 1.47 -0.43; O 4.29 1.47 -0.43; O 4.29 4.20 -0.43; O 1.38 4.20 -0.42; Zr 2.83 0.01 -0.01; Ti 0.01 2.83 0.01; O 1.36 4.18 33.77; O 1.36 1.45 33.77; O 4.27 1.45 33.77; O 4.27 4.18 33.77; Zr 2.81 5.63 33.91; Ti 5.63 2.81 33.93; V 4.25 1.43 35.82; V 1.38 1.43 35.83; V 1.38 4.20 35.83; V 4.25 4.20 35.83; V 2.81 5.63 37.21; V 5.63 2.81 37.28; V 5.63 5.63 37.41; V 2.81 2.81 37.41"}}, "notes_on_the_results": {"doubts": ["In this stack, in r²SCAN+rVV10 a band edge at a face is past the Fermi level, so carriers have spilled into the film and fill its middle. ", "In this stack, the bottom face's electron barrier hardly rises from PBEsol to r²SCAN+rVV10, though the gap does, so electrons in the film probably pin it, and its value with HSE06's edges may be too high."]}, "run_times": ["r²SCAN+rVV10 relaxation of the film's bulk crystal in VASP (10 atoms): 1,257 s on 32 vCPUs (AMD EPYC).", "r²SCAN+rVV10, PBEsol, LDA, RPBE, TASK band edges of the film's bulk crystal in VASP (10 atoms): 85 s on 32 vCPUs (Intel Xeon).", "r²SCAN+rVV10, HSE06 band edges of the film's bulk crystal in VASP (10 atoms): 693 s on 32 vCPUs (Intel Xeon).", "r²SCAN+rVV10 Berry phases and PBEsol optical permittivity of the film's bulk crystal in VASP (10 atoms): 936 s on 32 vCPUs (AMD EPYC).", "r²SCAN+rVV10 relaxation of an electrode's bulk crystal in VASP (2 atoms): 310 s on 16 vCPUs (AMD EPYC).", "search for an interface's structure with the learned potential PET-MAD, 2 runs (60 atoms): 28 to 29 s each on 8 vCPUs (AMD EPYC).", "first relaxation of a capacitor with the learned potential PET-MAD (110 atoms): 20 s on 8 vCPUs (AMD EPYC).", "r²SCAN+rVV10 relaxation of a capacitor in VASP, with steps from PET-MAD, 3 runs (110 atoms): 4,478 to 6,407 s each on 32 vCPUs (Intel Xeon).", "r²SCAN+rVV10 single point of a capacitor in VASP, with Bader charges by critic2, 2 runs (110 atoms): 2,147 to 2,254 s each on 32 vCPUs (AMD EPYC).", "PBEsol, LDA, RPBE single points of a capacitor in VASP (110 atoms): 2,086 s on 32 vCPUs (AMD EPYC).", "PBEsol single point of a capacitor in VASP (110 atoms): 1,793 s on 32 vCPUs (Intel Xeon).", "r²SCAN+rVV10 single point of a capacitor with spin in VASP (110 atoms): 7,290 s on 32 vCPUs (Intel Xeon).", "single points of a capacitor in VASP, with no result: 4,036 s on 32 vCPUs (Intel Xeon).", "r²SCAN+rVV10 band edges and Berry phase of a crystal that repeats the film's middle in VASP (10 atoms): 169 s on 32 vCPUs (Intel Xeon)."]}